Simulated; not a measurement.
{"formula": "PdAu6Sn", "space_group": "P-6m2", "property": "relaxed structure and formation energy", "method": {"name": "r²SCAN", "program": "dft", "known_error": "On alloys and other crystals with few anions or none in our tests, it missed measured formation enthalpies by 0.05 eV per atom and volumes by 1.5% on average. Its competing phases and elements may have used any of our builds. Put on one zero, their energies agreed within 0.13 meV per atom in nine of ten, but about one magnetic run in fifty ended in another state."}, "notes": ["A learned potential took the relaxation's first steps, and DFT finished it. No distortion of lower symmetry was looked for, except any that an order of spins or orbitals brings, so the crystal may be unstable against one.", "The values with spin–orbit coupling rest on a further run, with no atom moved. All the others leave it out.", "The hull is built from a list of measured and predicted phases of these elements, in the same method. Most of those were relaxed by a learned potential and then loosely by DFT, which in a few left the potential's cell as it was.", "In our tests the cohesive energies of 22 transition metals missed by 0.4 eV per atom on average, and a compound carries its elements' errors in proportion.", "The states at the Fermi level are averaged over about 0.1 eV.", "A label such as Au1 counts that element's sites, in the structure's order.", "The formation energy is relative to fcc Pd (ferromagnetic in r²SCAN, unlike the real metal; the moments lower that metal by about 10 meV per Pd atom), fcc Au and grey Sn.", "r²SCAN puts grey tin, the reference for Sn, about 0.1 eV per atom too far below white tin, the metal (against the real difference in Mehl et al., arXiv:2010.07168). So a metal's formation energy can be about 0.1 eV too high for each Sn atom, as our fit to measured intermetallics also finds, with a wide scatter. That changes its energy above the hull only where elemental Sn is a competing phase."], "structure": {"cell": {"a": 5.847, "c": 4.803}, "sites": [["Pd", "1a", 0, 0, 0], ["Au", "3j", 0.5021, 0.4979, 0], ["Au", "3k", 0.8357, 0.1643, 0.5], ["Sn", "1d", "1/3", "2/3", 0.5]], "relaxed_in": "r²SCAN", "before_relaxation": {"source": "a calculated one from the Alexandria database", "space_group": "P-6m2", "cell": {"a": 5.894, "c": 4.86}, "sites": [["Pd", "1a", 0, 0, 0], ["Au", "3j", 0.5018, 0.4982, 0], ["Au", "3k", 0.8358, 0.1642, 0.5], ["Sn", "1d", "1/3", "2/3", 0.5]]}}, "values": {"formation_energy_eV_per_atom": -0.051, "energy_above_hull_meV_per_atom": 74, "cohesive_energy_eV_per_atom": 3.54, "band_gap_eV": 0.0, "states_at_fermi_level_per_eV_per_atom": 0.31, "unenhanced_sommerfeld_coefficient_mJ_per_K2_per_mol_of_atoms": 0.73, "density_g_per_cm3": 16.43, "volume_Å3_per_atom": 17.78, "magnetic_order": "none", "formation_energy_with_spin_orbit_eV_per_atom": -0.048, "band_gap_with_spin_orbit_eV": 0.0, "states_at_fermi_level_with_spin_orbit_per_eV_per_atom": 0.32, "dimensions_of_bonding": 3, "is_polar": false, "nearest_neighbours_Å": {"Au–Au": 2.88, "Au–Sn": 2.92, "Pd–Au": 2.92}, "neighbours": {"Pd": "12 Au at 2.92 Å [anticuboctahedron]", "Au1": "8 Au (2 at 2.89, 4 at 2.94 and 2 at 2.96 Å), 2 Pd at 2.92 Å and 2 Sn at 2.95 Å [anticuboctahedron]", "Au2": "8 Au (2 at 2.88, 4 at 2.94 and 2 at 2.96 Å), 2 Pd at 2.92 Å and 2 Sn at 2.92 Å [anticuboctahedron]", "Sn": "12 Au (6 at 2.92 and 6 at 2.95 Å) [anticuboctahedron]"}, "lowest_mixture_of_other_formulas": [{"formula": "Au", "share_of_atoms": 0.75}, {"formula": "PdSn", "space_group": "Pnma", "share_of_atoms": 0.25, "formation_energy_eV_per_atom": -0.503, "structure_is_from": "the Materials Project"}], "energy_above_that_mixture_meV_per_atom": 74}, "notes_on_the_results": {"notes": ["Another structure of this formula, one from Alexandria in space group Amm2, lies 21 meV per atom below the crystal. That structure has a formation energy of −0.073 eV per atom and 17.8 Å³ per atom, and is listed with 8 atoms in its primitive cell. On its own mesh of k-points, that structure's gap is zero in r²SCAN.", "No lower state came from starting with parallel or opposed spins."]}, "run_times": {"relaxation_and_ground_state": ["The learned potential PET-MAD, first guess at the structure, which DFT may not use (8 atoms): 11 s on 4 vCPUs (AMD EPYC).", "r²SCAN single point, 7 runs: from 6 s (8 atoms, 80 k-points, spin-polarised) to 43 s (16 atoms, 144 k-points, spin-polarised, light settings) on 4 vCPUs, summing to 2.2 min.", "r²SCAN single point, 2 runs (16 atoms, 144 k-points, spin-polarised, light settings): 24 to 33 s each on 16 vCPUs (Intel Xeon).", "r²SCAN relaxation (8 atoms, 392 k-points, 5 steps): 17 s on 4 vCPUs (AMD EPYC).", "r²SCAN relaxation (8 atoms, 810 k-points, 6 steps): 24 s on 16 vCPUs (Intel Xeon).", "r²SCAN single point with band energies (8 atoms, 392 k-points, bands at 148 k-points): 39 s on 4 vCPUs (Intel Xeon).", "r²SCAN single point with density of states (8 atoms, 150 k-points, 1,200-point k-mesh for the density of states): 22 s on 4 vCPUs (Intel Xeon).", "r²SCAN+SOC single point with density of states (8 atoms, 150 k-points, 1,200-point k-mesh for the density of states): 14 s on 16 vCPUs (AMD EPYC).", "Together these used 40 vCPU-minutes."]}}